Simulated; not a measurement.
{"material": "amorphous SiO₂/largely crystalline HfO₂ with an oxide layer of 75% Yb and 25% Ba", "family": "dipole layers between amorphous silica and largely crystalline hafnia", "design": {"dopant": "Ba", "codopant": "Yb", "share": 75}, "added_cations_1e14_per_cm2": {"Ba": 1.81, "Yb": 5.44}, "method": "Learned potentials made this structure. NEP89 quenched the two films, and PET-MAD relaxed them, and then, with every mass set to 25 u, melted the middle of the stack at 5000 K, held it at 3200 K for 4.5 ps, cooled it to 1400 K in 9 ps and then to 100 K, and relaxed it. r²SCAN in VASP at 420 eV (PAW, Γ point, dipole correction) then relaxed it for up to 12 steps, towards 0.12 eV/Å. Atoms tagged 0 stayed where the potentials put them, and those tagged 2 moved as one body. A threshold shift is the vacuum step of a blank, which is the same stack with a layer of HfO₂, less this stack's. The learned potential is poor for open 4f shells, so it melted Lu in place of Yb, and only the DFT relaxation tells the two apart. There Yb is trivalent, with its 4f electrons held in the core, so their levels are left out of the gap. Our DFT code has no PAW file of Eu, Gd or Yb with 4f in the core, so VASP calculated these cells. The undoped ones are our DFT code's.", "check_against_measurements": "This method missed its check: for six elements, differences between mean shifts were 0.32 V off, where 0.25 was allowed and predicting no change gives 0.44. That supports a large change's direction, and not its size. The other quantities are unchecked. No measured shift was compared for Ba. No measured shift was compared for Yb.", "limits": "There is no silicon channel, gate metal or fixed charge, and the layer was put at the interface by hand. The potentials have no explicit long-range electrostatics. PET-MAD's energies favour large dipoles more than r²SCAN's do, so it probably exaggerates differences between layers. The slab's free faces can set its gap. The melt's height is fixed by an assumed volume for each oxide, which the added thickness mostly repeats.", "note": "This is one small glass. Its step scatters from glass to glass by 0.6 to 1.2 V, depending on the layer, so only the mean of many is a prediction. A state's shares are of its weight inside VASP's PAW spheres, and another division would give other shares.", "zero_of_the_shifts": "The blank only adds HfO₂ to HfO₂, which should shift nothing, yet its vacuum step lies 0.26 ± 0.05 V from that of the stack with no layer, for an unknown cause. So the zero of these shifts is unsure by about that much, and those from the blank were mostly more negative than the measured ones.", "threshold_shift_of_all_cells_V": {"mean": -0.688, "standard_error": 0.084, "cells": 128, "mean_from_the_stack_with_no_layer": -0.423}, "r2SCAN": {"vacuum_step_hafnia_less_silica_eV": -0.912, "slab_gap_eV": 4.3, "highest_filled_state_shares": {"Si": 0.0, "O": 0.95, "Hf": 0.05, "Yb": 0.0, "Ba": 0.0}, "lowest_empty_state_shares": {"Si": 0.03, "O": 0.27, "Hf": 0.43, "Yb": 0.17, "Ba": 0.1}, "threshold_shift_V": -0.714, "largest_force_left_eV_per_angstrom": 0.365, "dopants": {"Ba": {"effective_coordination_number": 5.19, "oxygen_bond_angstrom": 2.687, "share_of_its_oxygens_on_Si": 0.67, "share_of_its_oxygens_on_Hf": 0.33}, "Yb": {"effective_coordination_number": 5.3, "oxygen_bond_angstrom": 2.185, "share_of_its_oxygens_on_Si": 0.72, "share_of_its_oxygens_on_Hf": 0.32}}, "Si_O_Si_bridges": 39, "oxygens_on_one_Si": 17, "O_O_bonds": 0}, "structure_from_the_learned_potentials": {"cell_angstrom": [10.5, 10.5, 29.0], "elements": "Si Si O O Si O O Si O Si Si Si O O O O Si Si O O O O Si O O O O O Si O Si O O O O O Si O Si O Si O O O O O O O O O Si O Si Si Si Si O Si O O O O O Si Si O O O O O O Si O O O O O O Hf O O O O O Hf O O Hf O Hf O O Hf O O O Hf Hf O Hf Hf O O Hf O O O O Hf Hf O Hf Hf Hf O O O O Hf O O O O O O O Hf O Hf Hf O O Hf O O O O Hf Hf Hf O Hf O O O O Yb Ba Yb Yb O O O O Yb O Yb O Yb Ba O O O", "tags": "1001111011100101110100101010010110101001110001111110100011100001001110101122122121122222211111211212222112122221212111122211111121222121212111221111111111111111111", "positions_angstrom": [[5.106, 7.328, 13.596], [10.06, 7.42, 6.217], [2.42, 7.739, 7.355], [3.484, 7.923, 9.65], [6.971, 2.012, 15.242], [0.833, 3.376, 9.521], [5.327, 4.912, 9.611], [6.4, 3.985, 6.763], [7.398, 1.168, 13.93], [1.09, 9.351, 11.818], [8.968, 3.919, 14.449], [7.18, 6.887, 5.91], [9.618, 8.591, 7.268], [10.13, 8.879, 12.241], [2.889, 2.609, 8.279], [1.007, 9.709, 10.217], [1.898, 2.88, 10.675], [7.008, 4.483, 9.571], [6.654, 5.325, 5.82], [8.034, 4.274, 13.043], [2.307, 5.9, 5.559], [6.117, 7.909, 5.18], [4.467, 4.685, 11.019], [0.992, 3.598, 6.753], [3.348, 3.764, 10.202], [8.722, 7.001, 5.351], [9.266, 8.327, 14.785], [6.251, 1.048, 8.327], [8.091, 9.01, 7.633], [5.205, 2.733, 17.975], [3.432, 8.661, 8.205], [2.272, 1.328, 10.369], [5.262, 3.991, 12.158], [0.709, 1.144, 8.201], [7.908, 3.305, 15.538], [4.889, 4.062, 7.333], [7.636, 5.743, 12.333], [2.571, 5.163, 8.034], [4.986, 8.916, 5.805], [5.356, 9.754, 10.131], [1.698, 0.295, 9.232], [4.92, 1.315, 12.587], [0.806, 8.001, 5.313], [0.138, 6.085, 6.978], [6.625, 2.439, 6.182], [7.632, 9.041, 12.994], [7.17, 0.693, 10.995], [7.314, 3.112, 10.247], [9.571, 5.278, 15.025], [7.498, 5.624, 10.699], [3.407, 7.532, 11.184], [2.778, 10.134, 8.198], [9.005, 8.24, 13.161], [1.266, 2.675, 8.088], [3.678, 4.028, 8.399], [6.469, 0.862, 6.702], [2.041, 8.003, 11.896], [4.425, 1.808, 14.019], [3.851, 6.705, 14.32], [7.447, 4.266, 7.962], [7.717, 10.283, 6.646], [4.834, 8.659, 7.411], [3.55, 8.438, 5.118], [6.629, 0.061, 9.59], [1.484, 5.181, 6.808], [7.299, 7.582, 7.396], [1.533, 3.165, 12.167], [7.834, 9.539, 9.118], [10.077, 2.846, 14.088], [5.354, 0.035, 5.777], [3.521, 5.93, 11.422], [2.321, 7.546, 5.74], [7.849, 0.816, 20.206], [7.966, 5.872, 18.126], [3.695, 4.346, 23.831], [6.141, 7.841, 23.878], [5.138, 0.875, 19.892], [6.46, 6.089, 22.066], [7.577, 0.841, 22.346], [2.607, 4.34, 20.117], [3.74, 6.086, 21.87], [5.36, 9.581, 18.092], [0.125, 9.499, 18.125], [8.994, 9.588, 21.869], [7.578, 4.34, 22.352], [8.948, 7.841, 23.827], [3.694, 0.842, 23.821], [2.329, 7.838, 22.348], [6.136, 0.836, 23.871], [1.42, 4.344, 18.319], [5.146, 4.3, 20.069], [2.096, 4.196, 16.432], [9.235, 9.614, 19.744], [2.627, 9.462, 18.18], [8.942, 0.843, 23.823], [5.532, 2.744, 14.855], [1.304, 7.87, 18.719], [10.242, 6.088, 23.455], [5.06, 7.86, 19.944], [2.329, 4.34, 22.352], [4.994, 9.587, 23.45], [6.459, 2.591, 22.064], [1.214, 9.589, 22.068], [6.547, 4.322, 18.628], [10.352, 7.825, 20.099], [6.14, 4.336, 23.882], [3.094, 2.73, 14.19], [8.988, 2.594, 21.87], [4.991, 6.087, 23.458], [2.326, 0.841, 22.351], [3.739, 2.597, 21.872], [9.214, 6.09, 19.743], [7.58, 7.838, 22.352], [3.997, 2.581, 19.804], [1.21, 6.088, 22.061], [10.369, 4.445, 19.792], [6.355, 6.372, 13.134], [7.876, 9.645, 18.277], [9.287, 2.624, 19.7], [8.946, 4.346, 23.828], [3.742, 9.586, 21.866], [1.209, 2.589, 22.061], [2.572, 0.769, 20.141], [7.841, 4.396, 20.234], [2.591, 7.884, 20.273], [7.806, 7.778, 20.103], [1.251, 0.826, 18.322], [10.344, 0.838, 19.872], [10.241, 9.588, 23.457], [3.991, 6.095, 19.745], [0.891, 7.837, 23.878], [0.885, 0.841, 23.88], [4.991, 2.589, 23.457], [7.154, 7.793, 16.481], [0.889, 4.337, 23.878], [0.138, 2.611, 18.128], [3.698, 7.84, 23.82], [3.981, 9.613, 19.716], [10.24, 2.59, 23.455], [6.529, 7.868, 18.439], [7.765, 2.617, 18.372], [6.645, 0.809, 18.488], [6.465, 9.588, 22.058], [8.988, 6.091, 21.87], [5.427, 6.039, 18.222], [4.192, 0.66, 15.113], [3.442, 2.543, 16.43], [1.845, 5.132, 13.99], [6.831, 2.479, 12.131], [9.027, 6.755, 16.368], [8.895, 6.695, 12.649], [5.494, 8.737, 14.335], [1.59, 10.412, 12.918], [0.029, 6.393, 17.914], [7.311, 9.468, 15.206], [1.703, 1.065, 16.24], [1.239, 1.635, 14.052], [2.55, 6.229, 18.316], [5.852, 9.917, 12.167], [3.13, 9.073, 15.635], [6.921, 0.869, 16.384], [4.644, 8.054, 12.117], [2.612, 2.514, 18.36]]}, "structure_after_r2SCAN": {"cell_angstrom": [10.5, 10.5, 29.0], "elements": "Si Si O O Si O O Si O Si Si Si O O O O Si Si O O O O Si O O O O O Si O Si O O O O O Si O Si O Si O O O O O O O O O Si O Si Si Si Si O Si O O O O O Si Si O O O O O O Si O O O O O O Hf O O O O O Hf O O Hf O Hf O O Hf O O O Hf Hf O Hf Hf O O Hf O O O O Hf Hf O Hf Hf Hf O O O O Hf O O O O O O O Hf O Hf Hf O O Hf O O O O Hf Hf Hf O Hf O O O O Yb Ba Yb Yb O O O O Yb O Yb O Yb Ba O O O", "tags": "1001111011100101110100101010010110101001110001111110100011100001001110101122122121122222211111211212222112122221212111122211111121222121212111221111111111111111111", "positions_angstrom": [[5.175, 7.357, 13.568], [10.06, 7.42, 6.217], [2.42, 7.739, 7.355], [3.489, 7.905, 9.637], [7.044, 2.119, 15.191], [0.851, 3.394, 9.518], [5.368, 4.947, 9.608], [6.4, 3.985, 6.763], [7.503, 1.249, 13.902], [1.18, 9.38, 11.828], [9.04, 4.006, 14.395], [7.18, 6.887, 5.91], [9.618, 8.591, 7.268], [10.215, 8.97, 12.294], [2.889, 2.609, 8.279], [1.055, 9.703, 10.223], [1.93, 2.899, 10.66], [7.047, 4.528, 9.569], [6.654, 5.325, 5.82], [8.12, 4.327, 12.98], [2.307, 5.9, 5.559], [6.117, 7.909, 5.18], [4.508, 4.693, 11.005], [0.992, 3.598, 6.753], [3.395, 3.764, 10.177], [8.722, 7.001, 5.351], [9.281, 8.394, 14.769], [6.251, 1.048, 8.327], [8.091, 9.01, 7.633], [5.156, 2.867, 17.892], [3.432, 8.661, 8.205], [2.282, 1.344, 10.354], [5.34, 4.018, 12.128], [0.709, 1.144, 8.201], [7.971, 3.417, 15.491], [4.889, 4.062, 7.333], [7.711, 5.803, 12.298], [2.571, 5.163, 8.034], [4.986, 8.916, 5.805], [5.343, 9.767, 10.118], [1.707, 0.301, 9.229], [4.975, 1.352, 12.576], [0.806, 8.001, 5.313], [0.138, 6.085, 6.978], [6.625, 2.439, 6.182], [7.683, 9.108, 12.961], [7.169, 0.715, 10.976], [7.41, 3.18, 10.263], [9.615, 5.385, 14.958], [7.539, 5.7, 10.667], [3.446, 7.514, 11.171], [2.778, 10.134, 8.198], [9.05, 8.305, 13.139], [1.266, 2.675, 8.088], [3.678, 4.028, 8.399], [6.469, 0.862, 6.702], [2.106, 8.016, 11.916], [4.485, 1.893, 13.993], [3.927, 6.736, 14.307], [7.447, 4.266, 7.962], [7.717, 10.283, 6.646], [4.834, 8.659, 7.411], [3.55, 8.438, 5.118], [6.626, 0.063, 9.587], [1.484, 5.181, 6.808], [7.299, 7.582, 7.396], [1.582, 3.197, 12.151], [7.828, 9.537, 9.116], [10.164, 2.94, 14.075], [5.354, 0.035, 5.777], [3.52, 5.908, 11.407], [2.321, 7.546, 5.74], [7.796, 0.956, 20.106], [7.909, 5.957, 18.028], [3.644, 4.481, 23.714], [6.089, 7.975, 23.762], [5.074, 1.008, 19.784], [6.409, 6.224, 21.95], [7.526, 0.976, 22.23], [2.555, 4.47, 20.014], [3.688, 6.22, 21.754], [5.287, 9.709, 17.98], [0.061, 9.65, 18.057], [8.943, 9.723, 21.753], [7.526, 4.475, 22.236], [8.897, 7.976, 23.711], [3.643, 0.976, 23.705], [2.278, 7.973, 22.232], [6.084, 0.971, 23.755], [1.38, 4.446, 18.233], [5.082, 4.44, 19.969], [2.097, 4.313, 16.367], [9.182, 9.757, 19.648], [2.553, 9.599, 18.111], [8.891, 0.978, 23.706], [5.625, 2.849, 14.753], [1.23, 8.011, 18.639], [10.191, 6.223, 23.339], [4.998, 8.003, 19.835], [2.278, 4.475, 22.236], [4.942, 9.721, 23.334], [6.408, 2.726, 21.948], [1.163, 9.724, 21.952], [6.489, 4.461, 18.547], [10.291, 7.962, 20.012], [6.088, 4.47, 23.766], [3.152, 2.822, 14.141], [8.936, 2.729, 21.754], [4.94, 6.222, 23.342], [2.274, 0.975, 22.234], [3.687, 2.731, 21.755], [9.154, 6.227, 19.643], [7.529, 7.973, 22.236], [3.95, 2.72, 19.713], [1.158, 6.223, 21.945], [10.311, 4.588, 19.667], [6.45, 6.414, 13.151], [7.799, 9.775, 18.21], [9.237, 2.766, 19.597], [8.895, 4.481, 23.712], [3.69, 9.721, 21.749], [1.157, 2.724, 21.944], [2.516, 0.902, 20.046], [7.788, 4.539, 20.137], [2.535, 8.019, 20.17], [7.75, 7.893, 19.994], [1.204, 0.955, 18.24], [10.281, 0.984, 19.77], [10.19, 9.723, 23.341], [3.93, 6.24, 19.64], [0.839, 7.971, 23.762], [0.834, 0.975, 23.763], [4.94, 2.724, 23.341], [7.135, 7.913, 16.416], [0.838, 4.471, 23.762], [0.091, 2.739, 18.035], [3.647, 7.974, 23.704], [3.92, 9.749, 19.619], [10.188, 2.724, 23.339], [6.469, 8.015, 18.354], [7.699, 2.755, 18.297], [6.591, 0.944, 18.408], [6.414, 9.722, 21.942], [8.937, 6.226, 21.753], [5.372, 6.183, 18.143], [4.251, 0.783, 15.126], [3.428, 2.659, 16.377], [1.85, 5.236, 13.938], [6.892, 2.494, 12.106], [8.965, 6.804, 16.297], [8.97, 6.77, 12.591], [5.528, 8.815, 14.243], [1.728, 10.461, 12.883], [-0.055, 6.571, 17.82], [7.339, 9.584, 15.155], [1.716, 1.175, 16.18], [1.308, 1.702, 13.998], [2.47, 6.364, 18.236], [5.862, 9.929, 12.155], [3.27, 9.141, 15.66], [6.946, 0.988, 16.336], [4.729, 8.004, 12.052], [2.556, 2.64, 18.287]]}, "run_times": ["melt and quench of 2 cells with the learned potential PET-MAD, 64 runs (163 atoms): 3,443 to 9,035 s each on 4 vCPUs (AMD EPYC, Intel Xeon).", "r²SCAN relaxation in VASP, 128 runs (163 atoms): 1,469 to 5,126 s each on 16 vCPUs (AMD EPYC, Intel Xeon).", "HSE06 single point in VASP, 4 runs (163 atoms): 1,320 to 2,649 s each on 16 vCPUs (AMD EPYC, Intel Xeon)."]}